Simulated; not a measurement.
{"formula": "LiCdBO3", "space_group": "P-1", "property": "band gap under pressure", "method": {"name": "r²SCAN, from cells of slightly less and more volume with the shape and atoms relaxed, at 0 K", "program": "dft", "known_error": "In our tests of r²SCAN on nine mostly stiff crystals without moments, the gap's dE/d ln V was on average 1.0 eV from the measured one and its dE/dP 7 meV per GPa, though a soft crystal's error per GPa can be many times that."}, "notes": ["The remaining notes are on the crystal's structure and ground state.", "The gap in r²SCAN is typically 20 to 30% too narrow, by our tests."], "values": {"gap_slope_with_pressure_meV_per_GPa": 47.0, "gap_slope_with_log_volume_eV": -3.76, "least_direct_gap_slope_with_log_volume_eV": -1.97, "hydrostatic_bulk_modulus_GPa": 80.1}, "structure": {"cell": {"a": 5.2, "b": 5.248, "c": 6.106, "alpha": 89.5, "beta": 67.56, "gamma": 60.96}, "sites": [["Li", "2i", 0.0657, 0.3651, 0.1654], ["Cd", "2i", 0.3437, 0.7411, 0.2656], ["B", "2i", 0.3016, 0.933, 0.7675], ["O", "2i", 0.1303, 0.8558, 0.6821], ["O", "2i", 0.2234, 0.224, 0.8038], ["O", "2i", 0.4589, 0.2839, 0.1762]], "relaxed_in": "r²SCAN", "starting_structure": "a measured one from the Crystallography Open Database"}, "ground_state": {"method": "r²SCAN", "program": "dft", "energy_above_hull_meV_per_atom": 0, "band_gap_eV": 3.1, "magnetic_order": "none"}, "notes_on_the_results": {"notes": ["With 2% less and more volume (steps of 0.02 in ln V), and the shape and atoms relaxed, the pressure changes by +1.68 and −1.52 GPa, which is a bulk modulus of 80.1 GPa. Each 1% of volume changes a by 0.15%, b by 0.16% and c by 0.55%, and the angles too.", "The r²SCAN gap changes by +76 meV when squeezed and by −75 meV when stretched, so dE/d ln V is −3.76 eV and dE/dP is 47.0 meV per GPa.", "The least direct gap changes by +41 meV when squeezed and by −38 meV when stretched, so its dE/d ln V is −1.97 eV and its dE/dP is 24.6 meV per GPa."]}, "run_times": {"this_property": ["r²SCAN relaxation in a fixed cell, 9 runs (12 atoms, 294 k-points): from 13 s (1 step) to 31 s (6 steps) on 16 vCPUs (AMD EPYC), summing to 3.1 min.", "r²SCAN single point with band energies, 3 runs (12 atoms, 80 k-points): from 6 s to 10 s (both of those: bands at 131 k-points) on 16 vCPUs (AMD EPYC), summing to 23 s.", "Together these used 57 vCPU-minutes."]}}